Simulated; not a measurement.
{"formula": "HfTiMoAu", "space_group": "P4mm", "property": "Bader charges", "method": {"name": "r²SCAN, with Bader's analysis of the density", "program": "our DFT code", "known_error": "In our tests on over 100 crystals, our DFT code's and VASP's mean charges of an element differed by 0.01 e in the median, and by about 0.3 e at most, in perchlorates, where our DFT code's match a calculation with all the electrons."}, "notes": ["A Bader charge is not an oxidation state: in a salt it's usually smaller, and in an alloy it also counts how the atoms share the space.", "Our own script averages the atoms' charges, and gives any maximum of the density on a bond between two like atoms of a non-metal or metalloid to those atoms.", "Electrons between the atoms, as in an electride, count as an atom's unless the density has a maximum there.", "The values leave out spin–orbit coupling."], "structure": {"cell": {"a": 3.308, "c": 6.399}, "sites": [["Hf", "1a", 0, 0, 0], ["Ti", "1a", 0, 0, 0.4668], ["Mo", "1b", 0.5, 0.5, 0.2494], ["Au", "1b", 0.5, 0.5, 0.7271]], "relaxed_in": "r²SCAN", "starting_structure": "a calculated one from the Alexandria database"}, "values": {"mean_charges_e": {"Hf": 1.32, "Ti": 1.24, "Mo": -1.07, "Au": -1.48}, "mean_basin_volumes_Å3": {"Hf": 14.3, "Ti": 10.8, "Mo": 20.9, "Au": 24.0}}, "ground_state": {"method": "r²SCAN", "program": "our DFT code", "energy_above_hull_meV_per_atom": 12, "magnetic_order": "none"}, "run_times": {"this_property": ["Our DFT code, r²SCAN single point with Bader charges (4 atoms, 3,072 k-points): 40 s on 4 vCPUs (AMD EPYC)."]}}